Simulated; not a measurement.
{"formula": "CaAl12Si4O27", "space_group": "P-3", "property": "surface energy and band edges", "of": {"face": "(1 0 -1 1)", "terminations": ["AlO2, with O (out of AlO) at 0.14 Å, Ca at 0.45 Å, Al (out of AlO) at 0.70 Å and Si at 1.03 Å beneath it as cut", "AlO2, with O (out of AlO) at 0.14 Å, Al (out of AlO) at 0.70 Å and Si at 1.02 Å beneath it as cut"]}, "method": {"name": "r²SCAN on a slab", "program": "dft"}, "notes": ["The cut isn't flat, but goes round some atoms.", "The cut breaks 23.4 Al–O (1.87 to 2.12 Å) and 7.8 Ca–O (2.56 to 2.91 Å) bonds per nm², for the two new faces together.", "The slab's two sides differ, so its energy and stress are their means, and any pair of numbers is in the order of the terminations.", "The slab is bare and stoichiometric. A learned potential (PET-OMat) chose its cut.", "The remaining notes are on the crystal's structure and ground state.", "The measured crystal that matches it was made under high pressure, and may be only metastable at normal pressure.", "The gap in r²SCAN is typically 20 to 30% too narrow, by our tests."], "caution": "Some of these results are doubtful; see the notes after them.", "values": {"mean_surface_energy_J_per_m2": null, "ionisation_energy_eV": null, "electron_affinity_eV": null}, "structure": {"cell": {"a": 7.232, "c": 8.61}, "sites": [["Ca", "1a", 0, 0, 0], ["Al", "6g", 0.0501, 0.2568, 0.3535], ["Al", "6g", 0.0859, 0.4532, 0.8652], ["Si", "2d", "1/3", "2/3", 0.1413], ["Si", "2d", "1/3", "2/3", 0.5535], ["O", "1b", 0, 0, 0.5], ["O", "2d", "1/3", "2/3", 0.7507], ["O", "6g", 0.045, 0.2252, 0.7587], ["O", "6g", 0.1039, 0.4918, 0.2383], ["O", "6g", 0.1551, 0.6984, 0.0008], ["O", "6g", 0.1648, 0.744, 0.5079]], "relaxed_in": "r²SCAN", "starting_structure": "a measured one from the Crystallography Open Database", "slab": {"atoms": 176, "thickness_A": 20.3, "surface_cell": {"a": 7.23, "b": 11.24, "gamma": 71.2}}}, "ground_state": {"method": "r²SCAN", "program": "dft", "energy_above_hull_meV_per_atom": 27, "magnetic_order": "none"}, "notes_on_the_results": {"notes": ["As cut, the slab has an electric field inside, from a polar cut or from charge that passes between its sides, and it wasn't relaxed. Another termination of this face needn't have one. Such a field tilts a slab's levels, and makes its energy depend on its thickness. So its figures are unreliable, and none is given as a value."], "on_the_method": {"known_error": "None applies, since it gives no value."}}, "run_times": {"this_property": ["The learned potential PET-OMat, first guess at the structure, which DFT may not use (44 atoms): 14 s on 4 vCPUs (Intel Xeon).", "The learned potential PET-OMat, screening and relaxations of candidate slabs, 6 runs: from 14 s (at most 128 atoms) to 19 min (at most 200 atoms, 10 faces) on 16 vCPUs (AMD EPYC), summing to 33 min.", "r²SCAN relaxation in a fixed cell, 4 runs (cell with vacuum, 6 steps): from 33 s (88 atoms, 6 k-points) to 2.4 min (264 atoms, 4 k-points) on 16 vCPUs, summing to 5.4 min.", "r²SCAN single point, 16 runs: from 22 s (88 atoms, 4 k-points, cell with vacuum) to 7.5 min (176 atoms, 40 k-points, cell with vacuum) on 16 vCPUs (AMD EPYC), summing to 26 min.", "r²SCAN single point, 4 runs (44 atoms): from 12 s (3×3×3 k-mesh) to 28 s (36 k-points) on 4 vCPUs (AMD EPYC), summing to 84 s.", "r²SCAN single point with band energies, 2 runs (cell with vacuum): 73 s (132 atoms, 9 k-points, bands at 20 k-points) and 4.0 min (264 atoms, 4 k-points, bands at 14 k-points) on 16 vCPUs (AMD EPYC).", "r²SCAN single point with band energies (44 atoms, 18 k-points, bands at 1 k-point): 12 s on 4 vCPUs (AMD EPYC).", "HSE06 single point with band energies (44 atoms, 18 k-points, bands at 3 k-points): 24 s on 16 vCPUs (AMD EPYC).", "HSE06 single point, 2 runs (cell with vacuum): 72 s (88 atoms, 4 k-points) and 2.8 min (176 atoms, 2 k-points) on 16 vCPUs (AMD EPYC).", "Together these used 20 vCPU-hours.", "These runs were for 6 cuts of its faces together."]}}